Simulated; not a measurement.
{"material": "amorphous SiO₂/largely crystalline HfO₂ with an oxide layer of 75% Ho and 25% Gd", "family": "dipole layers between amorphous silica and largely crystalline hafnia", "design": {"dopant": "Ho", "codopant": "Gd", "share": 25}, "added_cations_1e14_per_cm2": {"Gd": 1.81, "Ho": 5.44}, "method": "Learned potentials made this structure. NEP89 quenched the two films, and PET-MAD relaxed them, and then, with every mass set to 25 u, melted the middle of the stack at 5000 K, held it at 3200 K for 4.5 ps, cooled it to 1400 K in 9 ps and then to 100 K, and relaxed it. r²SCAN in VASP at 420 eV (PAW, Γ point, dipole correction) then relaxed it for up to 12 steps, towards 0.12 eV/Å. Atoms tagged 0 stayed where the potentials put them, and those tagged 2 moved as one body. A threshold shift is the vacuum step of a blank, which is the same stack with a layer of HfO₂, less this stack's. The learned potential is poor for open 4f shells, so it melted Y in place of Gd, and only the DFT relaxation tells the two apart. There Gd is trivalent, with its 4f electrons held in the core, so their levels are left out of the gap. The learned potential is poor for open 4f shells, so it melted Y in place of Ho, and only the DFT relaxation tells the two apart. There Ho is trivalent, with its 4f electrons held in the core, so their levels are left out of the gap. Our DFT code has no PAW file of Eu, Gd or Yb with 4f in the core, so VASP calculated these cells. The undoped ones are our DFT code's.", "check_against_measurements": "This method missed its check: for six elements, differences between mean shifts were 0.32 V off, where 0.25 was allowed and predicting no change gives 0.44. That supports a large change's direction, and not its size. The other quantities are unchecked. Measured with Gd alone, in other stacks: about −0.35 V from a cap of unknown dose, though +0.11 V without the gate's silicon overlayer (Caraveo-Frescas et al., Applied Physics Letters, 2012). No measured shift was compared for Ho.", "limits": "There is no silicon channel, gate metal or fixed charge, and the layer was put at the interface by hand. The potentials have no explicit long-range electrostatics. PET-MAD's energies favour large dipoles more than r²SCAN's do, so it probably exaggerates differences between layers. The slab's free faces can set its gap. The melt's height is fixed by an assumed volume for each oxide, which the added thickness mostly repeats.", "note": "This is one small glass. Its step scatters from glass to glass by 0.6 to 1.2 V, depending on the layer, so only the mean of many is a prediction. A state's shares are of its weight inside VASP's PAW spheres, and another division would give other shares.", "caution": "Some of these results are doubtful; see the notes after them.", "zero_of_the_shifts": "The blank only adds HfO₂ to HfO₂, which should shift nothing, yet its vacuum step lies 0.26 ± 0.05 V from that of the stack with no layer, for an unknown cause. So the zero of these shifts is unsure by about that much, and those from the blank were mostly more negative than the measured ones. This layer's mean shift is negative from the blank and positive from the stack with no layer, so the calculation doesn't show which way it moves a threshold.", "threshold_shift_of_all_cells_V": {"mean": -0.245, "standard_error": 0.076, "cells": 127, "mean_from_the_stack_with_no_layer": 0.015}, "r2SCAN": {"vacuum_step_hafnia_less_silica_eV": -1.088, "slab_gap_eV": 4.284, "highest_filled_state_shares": {"Si": 0.01, "O": 0.89, "Hf": 0.01, "Ho": 0.08, "Gd": 0.01}, "lowest_empty_state_shares": {"Si": 0.0, "O": 0.14, "Hf": 0.85, "Ho": 0.0, "Gd": 0.0}, "threshold_shift_V": -0.844, "largest_force_left_eV_per_angstrom": 1.34, "dopants": {"Gd": {"effective_coordination_number": 4.72, "oxygen_bond_angstrom": 2.268, "share_of_its_oxygens_on_Si": 0.73, "share_of_its_oxygens_on_Hf": 0.18}, "Ho": {"effective_coordination_number": 4.86, "oxygen_bond_angstrom": 2.244, "share_of_its_oxygens_on_Si": 0.48, "share_of_its_oxygens_on_Hf": 0.48}}, "Si_O_Si_bridges": 40, "oxygens_on_one_Si": 15, "O_O_bonds": 0}, "structure_from_the_learned_potentials": {"cell_angstrom": [10.5, 10.5, 29.0], "elements": "Si O O O O Si Si O O O Si O Si O O Si Si O Si Si O O O O O O O Si O O Si O O O O O O O Si O Si Si O O Si O Si O O O O Si O O O O Si O O O Si O O Si O O Si O O Si Si Si O Hf Hf O O O O O O O O Hf O Hf O O O O O Hf O Hf O Hf O O O O O Hf Hf O O Hf Hf O O O O O Hf Hf O O O O Hf Hf O O O O Hf Hf O O O O Hf Hf O O Hf Hf O Hf Hf O O O Hf O O Ho O Ho Ho O Gd O Ho O O Gd Ho O Ho O O O O O", "tags": "00000101101101110010101010110010110000110110010101101101111000011010010022122212111111222121212112212111221211122211112212211211122222211221221111111111111111111111", "positions_angstrom": [[2.89, 8.423, 5.829], [7.888, 6.806, 6.177], [8.286, 2.009, 7.155], [9.665, 8.575, 5.681], [4.387, 8.602, 5.253], [8.422, 0.386, 12.452], [6.776, 9.222, 8.71], [4.125, 3.443, 9.816], [8.565, 5.137, 15.865], [8.072, 8.752, 7.846], [4.82, 6.83, 13.832], [9.397, 7.783, 10.125], [1.938, 3.24, 6.896], [6.745, 10.09, 9.986], [5.589, 5.445, 10.817], [8.382, 6.596, 9.634], [1.843, 8.073, 8.37], [3.144, 2.26, 6.416], [6.769, 5.502, 11.954], [1.388, 6.0, 6.371], [6.032, 1.994, 10.578], [4.971, 0.527, 5.664], [0.706, 7.898, 12.25], [1.742, 9.541, 5.471], [6.902, 4.115, 12.745], [8.966, 5.626, 8.365], [8.095, 5.798, 11.019], [2.11, 1.47, 14.976], [0.643, 9.047, 7.829], [0.4, 2.81, 6.592], [10.393, 1.1, 10.323], [2.182, 4.626, 6.133], [4.641, 7.965, 10.275], [1.112, 1.8, 13.725], [7.006, 9.18, 5.418], [5.868, 2.868, 6.108], [1.496, 6.551, 7.902], [10.315, 5.756, 6.073], [10.158, 8.706, 11.297], [6.779, 7.263, 9.224], [8.16, 8.385, 6.252], [5.859, 0.461, 11.104], [6.778, 0.327, 12.419], [10.125, 0.452, 6.201], [8.85, 5.644, 6.742], [0.904, 2.133, 11.085], [0.329, 9.528, 6.291], [1.963, 8.149, 9.914], [4.987, 1.571, 8.167], [8.958, 1.218, 11.118], [0.125, 4.121, 12.836], [9.874, 1.693, 7.173], [0.373, 10.059, 10.644], [4.36, 0.086, 11.4], [2.157, 7.042, 5.393], [4.987, 8.03, 14.921], [5.146, 6.578, 9.74], [2.147, 5.252, 10.458], [6.241, 6.693, 12.959], [5.635, 9.435, 7.583], [4.702, 1.822, 6.575], [6.578, 3.609, 8.469], [3.113, 8.473, 7.446], [1.18, 2.914, 12.536], [9.012, 9.356, 12.292], [1.97, 3.516, 8.481], [3.013, 4.543, 9.345], [10.328, 1.296, 8.658], [8.047, 4.34, 6.278], [5.434, 2.713, 9.262], [7.188, 3.207, 7.0], [5.518, 9.542, 5.97], [3.574, 1.982, 21.919], [0.074, 0.511, 23.312], [1.93, 7.32, 18.066], [7.07, 1.981, 21.923], [5.319, 4.469, 23.689], [5.325, 6.91, 23.74], [5.309, 8.551, 20.132], [5.326, 9.718, 23.685], [0.72, 9.078, 17.764], [3.74, 6.103, 17.891], [8.863, 8.95, 20.021], [3.512, 10.026, 19.639], [8.688, 1.041, 13.882], [10.495, 4.975, 19.502], [0.071, 4.509, 21.732], [0.068, 7.233, 21.927], [0.079, 9.76, 21.728], [7.554, 0.787, 18.445], [1.826, 9.716, 23.683], [5.285, 7.323, 18.496], [3.571, 4.51, 21.733], [3.622, 4.631, 19.523], [0.072, 1.984, 21.926], [6.98, 4.633, 19.629], [1.869, 8.496, 20.006], [3.572, 7.23, 21.929], [8.82, 4.469, 23.687], [1.855, 5.804, 19.584], [7.076, 7.229, 21.92], [1.603, 1.996, 18.393], [8.621, 6.581, 17.131], [2.02, 3.283, 19.948], [1.826, 1.657, 23.735], [3.575, 0.511, 23.31], [5.329, 1.811, 18.196], [8.818, 6.913, 23.747], [3.499, 7.109, 12.883], [5.314, 0.538, 19.754], [8.718, 3.378, 20.068], [3.578, 9.755, 21.728], [7.072, 5.763, 23.316], [8.82, 3.099, 22.214], [1.794, 0.558, 19.93], [8.873, 8.366, 16.126], [0.081, 6.401, 17.843], [8.639, 1.883, 16.268], [7.071, 0.514, 23.314], [8.822, 8.349, 22.211], [0.066, 3.558, 18.138], [1.82, 4.465, 23.688], [8.826, 9.722, 23.68], [5.302, 3.277, 20.092], [8.83, 2.41, 18.129], [1.821, 8.346, 22.211], [2.085, 7.633, 16.062], [6.606, 6.055, 17.596], [1.537, 2.016, 16.382], [5.32, 1.662, 23.742], [5.321, 3.101, 22.214], [5.325, 8.347, 22.213], [1.816, 6.908, 23.741], [7.072, 9.759, 21.731], [0.067, 5.761, 23.317], [7.01, 9.765, 19.624], [10.248, 1.024, 18.628], [1.823, 3.099, 22.212], [3.569, 5.761, 23.319], [6.21, 3.148, 15.116], [8.82, 1.662, 23.741], [7.073, 4.507, 21.732], [0.211, 9.777, 19.573], [3.412, 0.933, 18.094], [4.108, 5.741, 8.764], [7.635, 10.398, 16.264], [2.06, 10.304, 15.073], [0.494, 8.854, 15.583], [4.758, 3.256, 13.436], [6.773, 8.68, 17.957], [8.314, 3.294, 14.512], [2.651, 3.649, 12.631], [3.93, 9.589, 15.996], [4.572, 5.327, 14.48], [5.597, 0.48, 16.609], [3.103, 8.824, 11.491], [5.415, 4.621, 16.409], [4.089, 3.472, 17.839], [1.637, 5.766, 12.374], [3.649, 1.839, 14.679], [5.339, 5.856, 19.907], [8.616, 5.821, 19.22], [3.728, 8.703, 18.044], [6.889, 3.355, 18.014]]}, "structure_after_r2SCAN": {"cell_angstrom": [10.5, 10.5, 29.0], "elements": "Si O O O O Si Si O O O Si O Si O O Si Si O Si Si O O O O O O O Si O O Si O O O O O O O Si O Si Si O O Si O Si O O O O Si O O O O Si O O O Si O O Si O O Si O O Si Si Si O Hf Hf O O O O O O O O Hf O Hf O O O O O Hf O Hf O Hf O O O O O Hf Hf O O Hf Hf O O O O O Hf Hf O O O O Hf Hf O O O O Hf Hf O O O O Hf Hf O O Hf Hf O Hf Hf O O O Hf O O Ho O Ho Ho O Gd O Ho O O Gd Ho O Ho O O O O O", "tags": "00000101101101110010101010110010110000110110010101101101111000011010010022122212111111222121212112212111221211122211112212211211122222211221221111111111111111111111", "positions_angstrom": [[2.89, 8.423, 5.829], [7.888, 6.806, 6.177], [8.286, 2.009, 7.155], [9.665, 8.575, 5.681], [4.387, 8.602, 5.253], [8.519, 0.143, 12.231], [6.776, 9.222, 8.71], [4.128, 3.474, 9.805], [8.961, 5.151, 15.249], [8.072, 8.752, 7.846], [5.023, 6.636, 13.684], [9.666, 7.716, 9.918], [1.938, 3.24, 6.896], [6.793, 10.211, 9.89], [5.693, 5.473, 10.726], [8.481, 6.667, 9.561], [1.843, 8.073, 8.37], [3.144, 2.26, 6.416], [6.932, 5.484, 11.804], [1.388, 6.0, 6.371], [5.979, 2.038, 10.634], [4.971, 0.527, 5.664], [0.8, 7.888, 12.326], [1.742, 9.541, 5.471], [7.144, 4.038, 12.424], [8.966, 5.626, 8.365], [8.241, 5.884, 10.938], [2.494, 0.936, 14.332], [0.643, 9.047, 7.829], [0.4, 2.81, 6.592], [10.484, 1.062, 10.263], [2.182, 4.626, 6.133], [4.689, 8.048, 10.228], [1.394, 1.417, 13.235], [7.006, 9.18, 5.418], [5.868, 2.868, 6.108], [1.496, 6.551, 7.902], [10.315, 5.756, 6.073], [10.363, 8.59, 11.14], [6.83, 7.363, 9.245], [8.16, 8.385, 6.252], [5.902, 0.449, 11.053], [6.874, 0.267, 12.33], [10.125, 0.452, 6.201], [8.85, 5.644, 6.742], [1.008, 2.158, 10.859], [0.329, 9.528, 6.291], [1.924, 8.146, 9.93], [4.987, 1.571, 8.167], [9.046, 1.159, 11.047], [0.33, 3.849, 12.844], [9.874, 1.693, 7.173], [0.51, 10.051, 10.65], [4.41, 0.095, 11.371], [2.157, 7.042, 5.393], [5.217, 7.659, 14.93], [5.141, 6.624, 9.735], [2.18, 5.214, 10.618], [6.464, 6.632, 12.866], [5.635, 9.435, 7.583], [4.702, 1.822, 6.575], [6.578, 3.609, 8.469], [3.113, 8.473, 7.446], [1.391, 2.738, 12.334], [8.976, 9.119, 11.897], [1.97, 3.516, 8.481], [2.972, 4.568, 9.4], [10.328, 1.296, 8.658], [8.047, 4.34, 6.278], [5.424, 2.73, 9.256], [7.188, 3.207, 7.0], [5.518, 9.542, 5.97], [4.027, 1.639, 21.195], [0.526, 0.168, 22.588], [2.284, 6.846, 17.194], [7.522, 1.638, 21.2], [5.771, 4.126, 22.965], [5.777, 6.567, 23.016], [5.731, 8.16, 19.388], [5.778, 9.375, 22.961], [1.329, 8.686, 16.96], [4.112, 5.703, 17.128], [9.348, 8.568, 19.297], [3.974, 9.594, 18.935], [8.991, 0.582, 13.676], [10.825, 4.7, 18.835], [0.523, 4.166, 21.008], [0.521, 6.89, 21.203], [0.532, 9.417, 21.004], [8.093, 0.413, 17.879], [2.279, 9.372, 22.959], [5.641, 6.976, 17.717], [4.024, 4.167, 21.01], [3.98, 4.28, 18.855], [0.524, 1.641, 21.202], [7.356, 4.353, 18.923], [2.315, 8.111, 19.317], [4.025, 6.887, 21.206], [9.272, 4.126, 22.964], [2.236, 5.406, 18.792], [7.529, 6.886, 21.197], [2.088, 1.604, 17.769], [8.905, 6.504, 16.609], [2.537, 2.859, 19.327], [2.279, 1.314, 23.012], [4.027, 0.168, 22.586], [5.817, 1.501, 17.657], [9.27, 6.57, 23.023], [3.726, 7.052, 12.766], [5.795, 0.113, 19.078], [9.18, 3.145, 19.391], [4.031, 9.412, 21.005], [7.525, 5.42, 22.592], [9.273, 2.756, 21.49], [2.265, 0.14, 19.192], [9.344, 8.244, 15.558], [0.353, 6.196, 17.348], [9.131, 1.852, 15.752], [7.524, 0.17, 22.591], [9.274, 8.006, 21.488], [0.571, 3.204, 17.566], [2.272, 4.122, 22.964], [9.278, 9.379, 22.956], [5.741, 2.916, 19.413], [9.326, 2.044, 17.634], [2.274, 8.003, 21.488], [1.969, 6.716, 15.195], [6.974, 5.617, 16.968], [1.98, 1.335, 15.798], [5.772, 1.319, 23.018], [5.774, 2.758, 21.49], [5.778, 8.004, 21.489], [2.268, 6.564, 23.018], [7.525, 9.416, 21.007], [0.52, 5.418, 22.594], [7.48, 9.341, 18.922], [10.737, 0.615, 17.946], [2.275, 2.756, 21.488], [4.022, 5.418, 22.595], [6.494, 2.857, 14.59], [9.272, 1.319, 23.017], [7.526, 4.164, 21.009], [0.714, 9.329, 18.801], [3.942, 0.507, 17.405], [4.052, 5.791, 8.808], [8.262, 10.276, 15.622], [2.563, 9.766, 14.198], [0.849, 8.397, 14.757], [5.104, 2.967, 12.972], [7.334, 8.138, 17.322], [8.74, 3.286, 14.08], [2.847, 3.463, 12.549], [4.453, 9.638, 15.514], [4.75, 5.042, 14.049], [6.21, 0.235, 16.044], [3.11, 8.836, 11.552], [5.677, 4.252, 15.89], [4.419, 3.044, 17.242], [1.992, 5.56, 12.698], [4.042, 1.338, 14.11], [5.674, 5.506, 19.16], [8.939, 5.57, 18.628], [4.092, 8.325, 17.316], [7.321, 2.987, 17.42]]}, "notes_on_the_results": {"known_limit": "Where our DFT code holds a lanthanide's 4f shell in the core, it uses pslibrary's PAW files with an added f projector. That projector was set by agreement with VASP, so a repeat in VASP isn't wholly independent. "}, "run_times": ["melt and quench of 2 cells with the learned potential PET-MAD, 64 runs (164 atoms): 2,476 to 5,236 s each on 4 vCPUs (AMD EPYC, Intel Xeon).", "r²SCAN relaxation in VASP, 128 runs (164 atoms): 1,748 to 6,874 s each on 16 vCPUs (AMD EPYC, Intel Xeon).", "HSE06 single point in VASP, 4 runs (164 atoms): 1,313 to 2,103 s each on 16 vCPUs (AMD EPYC, Intel Xeon)."]}